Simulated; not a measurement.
{"formula": "KAg5Cl8", "space_group": "P-1", "property": "electric field gradients and quadrupole couplings", "method": {"name": "r²SCAN+rVV10", "program": "dft", "known_error": "In our tests on 74 crystals, none a known magnet or with a U, 83 quadrupole couplings lay typically 10% from the measured ones, but small ones can be far off, and in four salts with nearly degenerate d orbitals Fe's Mössbauer splittings were mostly 1.6 to 3 times too large."}, "notes": ["The gradients are for atoms at rest. Vzz is the tensor's principal value of largest size. A coupling is the size of eQVzz/h, for the isotope's tabulated quadrupole moment Q (Stone, IAEA, INDC(NDS)-0833, 2021). A site's number counts its element's sites in the structure's order.", "The gradients are those of the magnetic state, whose order, uneven filling of the orbitals or slight distortion can give a site a gradient or an asymmetry that the structure's symmetry forbids. Where it makes a site's atoms differ, the largest is given. An NQR line leaves out the hyperfine field of that order, which would split it.", "The remaining notes are on the crystal's structure and ground state.", "r²SCAN+rVV10 can choose the wrong magnetic order, or give one to a crystal that really has none."], "caution": "The crystal's structure or ground state is in some doubt; see the notes after the results.", "values": {"sites": {"K": {"Vzz_1e21_V_per_m2": -1.48, "asymmetry": 0.37, "isotope": "39K", "quadrupole_coupling_size_MHz": 2.16, "highest_NQR_line_MHz": 1.11}, "Ag1": {"Vzz_1e21_V_per_m2": 3.64, "asymmetry": 0.33}, "Ag2": {"Vzz_1e21_V_per_m2": 2.62, "asymmetry": 0.69}, "Ag3": {"Vzz_1e21_V_per_m2": -3.66, "asymmetry": 0.16}, "Cl1": {"Vzz_1e21_V_per_m2": 14.9, "asymmetry": 0.1, "Vzz_axis": "at 17° to its shortest bond (to Ag)", "isotope": "35Cl", "quadrupole_coupling_size_MHz": 29.4, "highest_NQR_line_MHz": 14.7}, "Cl2": {"Vzz_1e21_V_per_m2": -9.11, "asymmetry": 0.03, "Vzz_axis": "at 84° to its shortest bond (to Ag)", "isotope": "35Cl", "quadrupole_coupling_size_MHz": 18.0, "highest_NQR_line_MHz": 9.0}, "Cl3": {"Vzz_1e21_V_per_m2": 12.7, "asymmetry": 0.4, "Vzz_axis": "towards a neighbouring Ag", "isotope": "35Cl", "quadrupole_coupling_size_MHz": 25.1, "highest_NQR_line_MHz": 12.9}, "Cl4": {"Vzz_1e21_V_per_m2": 3.37, "asymmetry": 0.46, "Vzz_axis": "at 20° to its shortest bond (to Ag)", "isotope": "35Cl", "quadrupole_coupling_size_MHz": 6.66, "highest_NQR_line_MHz": 3.44}}}, "structure": {"cell": {"a": 4.023, "b": 8.788, "c": 9.761, "alpha": 74.48, "beta": 79.47, "gamma": 86.78}, "sites": [["K", "1a", 0, 0, 0], ["Ag", "1e", 0.5, 0.5, 0], ["Ag", "2i", 0.0841, 0.4401, 0.6924], ["Ag", "2i", 0.2123, 0.8344, 0.5909], ["Cl", "2i", 0.1176, 0.6716, 0.8459], ["Cl", "2i", 0.2712, -0.008, 0.33], ["Cl", "2i", 0.3015, 0.3484, 0.4625], ["Cl", "2i", 0.472, 0.7119, 0.1424]], "relaxed_in": "r²SCAN+rVV10", "starting_structure": "a calculated one from the Alexandria database"}, "ground_state": {"method": "r²SCAN+rVV10", "program": "dft", "energy_above_hull_meV_per_atom": 39, "magnetic_order": "antiferromagnetic"}, "notes_on_the_results": {"notes": ["By Löwdin's projections, Cl1's p orbital along the axis of Vzz holds 1.69 electrons, and the two across it 1.92 each on average; Cl2's p orbital along the axis of Vzz holds 1.94 electrons, and the two across it 1.80 each on average; Cl3's p orbital along the axis of Vzz holds 1.73 electrons, and the two across it 1.91 each on average. These counts move charge from anions to cations, so they compare only between sites with like neighbours, and to about 0.03 electron. In our tests such counts followed large changes of a gradient, but not always those of about 10%.", "The remaining notes are on the crystal's structure and ground state.", "In r²SCAN+rVV10, a gap as narrow as this crystal's is often half the real one, or less."]}, "run_times": {"this_property": ["r²SCAN+rVV10 single point with electric field gradients (14 atoms, 144 k-points, spin-polarised): 1.9 min on 16 vCPUs (Intel Xeon).", "r²SCAN+rVV10 single point (14 atoms, 144 k-points, spin-polarised): 2.9 min on 16 vCPUs (Intel Xeon).", "Together these used 77 vCPU-minutes."]}}